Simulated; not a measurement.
{"formula": "Sr5V3O12Cl", "space_group": "P6_3/m", "property": "dielectric response", "method": {"name": "r²SCAN perturbation theory, at 0 K", "program": "dft", "known_error": "In our tests against measurements, in r²SCAN, electronic permittivities under 5, in transition metals' compounds, were typically 10% off (4 crystals), and static ones under 20 were 4% off (85, mostly measured at room temperature)."}, "notes": ["The indices and the reflectance, at normal incidence, hold well below the gap and above the vibrations, and the polarisability is by Clausius and Mossotti's relation. A single permittivity is a mean over directions, and the single index and the reflectance follow from the mean electronic permittivity. The principal indices are listed lowest first, and the birefringence is their spread.", "Tensors have x along a and y in the plane of a and b, and a Born tensor is that of the atom at its site's listed position, with a row for each direction of the field. An element's sites are numbered in the structure's order.", "The listed frequencies are harmonic, at Γ and transverse, with each degenerate set given once. Stability away from Γ wasn't calculated.", "The remaining notes are on the crystal's structure and ground state.", "In our tests on thirteen oxides of pentavalent V, the gap in r²SCAN was from 13% narrower than the measured one to 30% wider, and more often wider."], "values": {"static_permittivity": 10.8, "electronic_permittivity": 3.33, "ionic_permittivity": 7.44, "refractive_index": 1.83, "principal_refractive_indices": [1.817, 1.83, 1.83], "birefringence": 0.013, "reflectance_below_the_gap": 0.085, "electronic_polarisability_Å3_per_formula_unit": 34.5, "static_permittivity_tensor": [[12.0, 0, 0], [0, 12.0, 0], [0, 0, 8.4]], "electronic_permittivity_tensor": [[3.35, 0, 0], [0, 3.35, 0], [0, 0, 3.3]], "born_charges_e": [{"site": "Sr1", "mean": 2.59, "tensor": [[2.57, 0.21, 0], [-0.21, 2.57, 0], [0, 0, 2.63]]}, {"site": "Sr2", "mean": 2.66, "tensor": [[2.59, -0.16, 0], [0.02, 2.62, 0], [0, 0, 2.78]]}, {"site": "V", "mean": 3.32, "tensor": [[3.54, 0.3, 0], [0.41, 3.26, 0], [0, 0, 3.15]]}, {"site": "O1", "mean": -1.8, "tensor": [[-2.64, 0.79, 0], [0.79, -1.73, 0], [0, 0, -1.01]]}, {"site": "O2", "mean": -1.95, "tensor": [[-3.23, 0.87, 0], [0.87, -1.38, 0], [0, 0, -1.24]]}, {"site": "O3", "mean": -1.77, "tensor": [[-1.07, -0.03, -0.13], [-0.06, -1.75, 0.85], [-0.13, 0.89, -2.47]]}, {"site": "Cl", "mean": -1.29, "tensor": [[-1.23, -0.08, 0], [0.08, -1.23, 0], [0, 0, -1.42]]}], "infrared_active_frequencies_cm-1": [59, 67, 111, 116, 126, 145, 166, 186, 195, 230, 240, 348, 364, 390, 397, 407, 805, 825, 857, 878], "permittivity_that_each_adds": [0.1, 0.77, 2.1, 0.02, 0.46, 1.29, 0.33, 0.53, 0.72, 0.15, 0.08, 0.01, 0.07, 0.0, 0.02, 0.06, 0.47, 0.22, 0.01, 0.03], "other_optical_frequencies_cm-1": [55, 77, 78, 80, 87, 88, 90, 91, 98, 109, 110, 112, 126, 133, 135, 143, 150, 158, 162, 163, 164, 167, 168, 175, 187, 193, 195, 201, 202, 204, 208, 210, 240, 242, 243, 340, 340, 347, 348, 357, 359, 366, 390, 393, 398, 407, 411, 425, 436, 440, 808, 817, 818, 834, 836, 839, 854, 858, 871, 874, 874, 912], "highest_polar_longitudinal_frequency_cm-1": 913}, "structure": {"cell": {"a": 10.236, "c": 7.278}, "sites": [["Sr", "4f", "1/3", "2/3", -0.0024], ["Sr", "6h", 0.2516, -0.0007, 0.25], ["V", "6h", 0.0337, 0.6267, 0.25], ["O", "6h", 0.1298, 0.5287, 0.25], ["O", "6h", 0.4884, 0.3301, 0.25], ["O", "12i", 0.0956, 0.7424, 0.0637], ["Cl", "2b", 0, 0, 0]], "relaxed_in": "r²SCAN", "starting_structure": "a measured one from the Crystallography Open Database"}, "ground_state": {"method": "r²SCAN", "program": "dft", "energy_above_hull_meV_per_atom": 0, "magnetic_order": "none"}, "notes_on_the_results": {"notes": ["Of the 7.44 that the ions add to the mean permittivity, 2.10 comes from the vibration at 111 cm⁻¹ (kinetic energy 61% Sr and 27% O), 1.29 from that at 145 cm⁻¹ (73% Sr, 13% Cl and 10% O) and 0.77 from that at 67 cm⁻¹ (55% Sr, 25% O and 11% Cl). The polar vibrations' mean frequency, weighted by what each adds and taken over inverse squares, is 123 cm⁻¹. That leaves out those under 67 cm⁻¹, which together add only 0.10.", "The lowest optical vibration's kinetic energy is 52% Sr and 39% O, and the highest one's 67% O and 33% V.", "The structure's symmetry forbids piezoelectricity."]}, "run_times": {"this_property": ["r²SCAN DFPT Γ-point phonons, permittivity and Born charges with their ground state (42 atoms, 36 k-points, further k-points of its own for the field's response): 3.0 min on 16 vCPUs (Intel Xeon)."]}}